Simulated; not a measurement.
{"formula": "FrTl4Cl5", "space_group": "Immm", "property": "relaxed structure and formation energy", "method": {"name": "r²SCAN+rVV10", "program": "our DFT code", "known_error": "On compounds with a large volume per atom in our tests, it missed measured formation enthalpies by 0.06 eV per atom and volumes by 1.7% on average."}, "notes": ["A learned potential took the relaxation's first steps, and DFT finished it. No distortion of lower symmetry was looked for, except any that an order of spins or orbitals brings, so the crystal may be unstable against one.", "The values with spin–orbit coupling rest on a further run, with no atom moved. All the others leave it out. In our tests on six compounds, our DFT code and VASP differed by 0.01 eV per atom on average in the coupling's effect on the formation energy.", "The hull is built from a list of measured and predicted phases of these elements, in the same method. Most of those were relaxed by a learned potential and then loosely by DFT, which in a few left the potential's cell as it was.", "A label such as Tl1 counts that element's sites, in the structure's order.", "The formation energy is relative to bcc Fr (a calculated form, as the solid has never been made), hcp Tl and Cl₂ molecules.", "Our list of phases has no other structure of this formula, so none was compared.", "Nearly all the compounds of Fr from which the hull is built are copies of like elements' compounds, so a missing competing phase is likelier than usual.", "Francium has no stable isotope, so this crystal is radioactive.", "Without spin–orbit coupling, the gap in r²SCAN+rVV10 of a halide of Tl or Pb is typically about 10% too narrow.", "With spin–orbit coupling a gap in r²SCAN+rVV10 is usually too narrow, so it needn't be nearer the real one than the gap without."], "values": {"formation_energy_eV_per_atom": -1.372, "energy_above_hull_meV_per_atom": 52, "band_gap_eV": 3.03, "gap_is_direct": false, "least_direct_gap_eV": 3.09, "density_g_per_cm3": 5.88, "volume_Å3_per_atom": 34.39, "magnetic_order": "none", "formation_energy_with_spin_orbit_eV_per_atom": -1.302, "band_gap_with_spin_orbit_eV": 2.8, "least_direct_gap_with_spin_orbit_eV": 2.85, "dimensions_of_bonding": 3, "is_polar": false, "nearest_neighbours_Å": {"Tl–Cl": 3.12, "Fr–Cl": 3.27}, "neighbours": {"Fr": "6 Cl (2 at 3.27 and 4 at 3.49 Å) [FrCl₆ octahedron, angles 82 to 98°]", "Tl1": "6 Cl (2 at 3.12, 2 at 3.23 and 2 at 3.28 Å) [TlCl₆ octahedron, angles 86 to 94°]", "Tl2": "6 Cl (2 at 3.12, 2 at 3.27 and 2 at 3.28 Å) [TlCl₆ octahedron, angles 86 to 94°]", "Cl1": "4 Tl at 3.27 Å and 2 Fr at 3.27 Å", "Cl2": "4 Tl (2 at 3.12 and 2 at 3.28 Å) and 2 Fr at 3.49 Å", "Cl3": "6 Tl (2 at 3.12, 2 at 3.23 and 2 at 3.28 Å)"}, "lowest_mixture_of_other_formulas": [{"formula": "TlCl", "space_group": "Pm-3m", "share_of_atoms": 0.8, "formation_energy_eV_per_atom": -1.214, "structure_is_from": "the Materials Project"}, {"formula": "FrCl", "space_group": "Pm-3m", "share_of_atoms": 0.2, "formation_energy_eV_per_atom": -2.266, "structure_is_by_analogy": true}], "energy_above_that_mixture_meV_per_atom": 52}, "structure": {"cell": {"a": 4.566, "b": 6.54, "c": 23.036}, "sites": [["Fr", "2a", 0, 0, 0], ["Tl", "4i", 0, 0, 0.207], ["Tl", "4i", 0, 0, 0.3984], ["Cl", "2d", 0.5, 0, 0.5], ["Cl", "4j", 0.5, 0, 0.1146], ["Cl", "4j", 0.5, 0, 0.3061]], "relaxed_in": "r²SCAN+rVV10", "before_relaxation": {"source": "a guess, made by putting other elements into another crystal's structure, with its cell estimated from like compounds, by learned potentials and a fit to DFT's volumes", "space_group": "Immm", "cell": {"a": 4.635, "b": 6.612, "c": 23.312}, "sites": [["Fr", "2a", 0, 0, 0], ["Tl", "4i", 0, 0, 0.2052], ["Tl", "4i", 0, 0, 0.3984], ["Cl", "2d", 0.5, 0, 0.5], ["Cl", "4j", 0.5, 0, 0.111], ["Cl", "4j", 0.5, 0, 0.3043]]}}, "notes_on_the_results": {"notes": ["Through its 6 Cl, Tl1 shares edges with 11 Tl, and corners with 4 Tl (Tl–Cl–Tl 169 to 178°). Through its 6 Cl, Tl2 shares edges with 8 Tl, and corners with 6 Tl (Tl–Cl–Tl 170 to 180°). That count leaves out Fr.", "The relaxed crystal is itself among the listed phases, one built by analogy with a form of CsTl₄Cl₅.", "No moments survive from a start with parallel spins.", "The band gap is indirect, from the zone-boundary point k = (0.5, 0.5, 0.5) to a point near k = (0, 0.42, 1). The least direct gap lies at a point near k = (0, 0.46, 1). Here k is in the reciprocal axes of the conventional cell."]}, "run_times": {"relaxation_and_ground_state": ["The learned potential PET-MAD, first guess at the structure, which DFT may not use (10 atoms): 11 s on 4 vCPUs (Intel Xeon).", "Our DFT code, r²SCAN+rVV10 single point, 2 runs (10 atoms, 25 k-points): 43 s and 79 s (spin-polarised) on 4 vCPUs (Intel Xeon).", "Our DFT code, r²SCAN+rVV10 relaxation (10 atoms, 25 k-points, 7 steps): 3.5 min on 4 vCPUs (Intel Xeon).", "Our DFT code, r²SCAN+rVV10 relaxation (10 atoms, 120 k-points, 2 steps): 29 s on 16 vCPUs (Intel Xeon).", "Our DFT code, r²SCAN+rVV10 single point with band energies (10 atoms, 25 k-points, bands at 53 k-points): 22 s on 16 vCPUs (Intel Xeon).", "Our DFT code, r²SCAN+rVV10 single point with band energies, 2 runs (10 atoms, 25 k-points): 39 s (bands at 26 k-points) and 44 s (bands at 8 k-points) on 4 vCPUs (Intel Xeon).", "Our DFT code, r²SCAN+rVV10+SOC single point with band energies, 2 runs (10 atoms, 25 k-points): 49 s (bands at 13 k-points) and 3.6 min (with a search for the band edges over many further k-points) on 16 vCPUs (Intel Xeon).", "Together these used 1.9 vCPU-hours."]}}